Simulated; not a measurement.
{"series": "On BaF₂(111), one Ba atom takes 2 of an anionic ligand in exchange for the surface's halide", "what_changes": "the ligand", "about": "These values are gathered from the members' own records, and the series may have further members that aren't given here. A pair of members is compared in the methods that have both. The methods disagree on it if two put it in opposite orders, each by more than any stated margin, and it's otherwise too close to tell if one is within that margin. Signs are counted likewise. A percentage is null where the mean size is within the margin. Agreement between methods doesn't show that they're right.", "quantities": [{"quantity": "the energy to take up the last ligand from its acid, in eV", "methods_and_checks": ["A model of a step in thermal atomic layer etching. Materials and reagents are varied systematically, so this pair needn't be a known or workable etch. Each value is the energy of its equation's right side less the left, so a large positive one is a very unfavourable step. What isn't in square brackets is a gas. Each gas is the one written molecule, though some would condense or form dimers, as those of Al and Ga do strongly. Plane-wave PAW DFT, with no zero-point terms. Learned potentials proposed the structures, r²SCAN+rVV10 converged them, and any other method is a single point on those. RPBE has no dispersion term, so can put a state that dispersion binds, as it does a large adsorbed molecule, far too high. This sort missed our check against the temperatures at which chlorosilanes and TiCl₄ begin to etch fluoride powders, which tests only an order. Over 17 cases, the energy of an atom's whole removal from one flat face in r²SCAN+rVV10 put 28 of 38 like pairs (74%) in the measured order, where the mark was 75% and chance gives 50%. Those cases rest on seven slabs, and no other ligand or sort of surface was tested. With two or more ligands on the atom, one search alone can miss a far lower form. "], "members": [{"member": "CH₃", "note": "[Ba with 1 CH₃] + CH₄ → [Ba with 2 CH₃] + HF. With 2 CH₃, a form with a ligand on a neighbouring atom may lie lower.", "r²SCAN+rVV10": 3.19, "HSE06-D3(BJ)": 3.04, "rev-vdW-DF2": 3.13, "RPBE": 3.23, "ωB97M-V": 3.11}, {"member": "Cl", "note": "[Ba with 1 Cl] + HCl → [Ba with 2 Cl] + HF.", "r²SCAN+rVV10": -0.19, "HSE06-D3(BJ)": -0.35, "rev-vdW-DF2": -0.13, "RPBE": -0.04, "ωB97M-V": -0.23}, {"member": "C₂H₅", "note": "[Ba with 1 C₂H₅] + C₂H₆ → [Ba with 2 C₂H₅] + HF. With 2 C₂H₅, a form with a ligand on a neighbouring atom may lie lower.", "r²SCAN+rVV10": 3.24, "HSE06-D3(BJ)": 3.09, "rev-vdW-DF2": 3.2, "RPBE": 3.51, "ωB97M-V": 3.17}, {"member": "H", "note": "[Ba with 1 H] + H₂ → [Ba with 2 H] + HF. With 2 H, a form with a ligand on a neighbouring atom may lie lower.", "r²SCAN+rVV10": 2.52, "HSE06-D3(BJ)": 2.3, "rev-vdW-DF2": 2.46, "RPBE": 2.32, "ωB97M-V": 2.4}, {"member": "HCOO", "note": "[Ba with 1 HCOO] + HCOOH → [Ba with 2 HCOO] + HF.", "r²SCAN+rVV10": 0.15, "HSE06-D3(BJ)": 0.09, "rev-vdW-DF2": 0.19, "RPBE": 0.45, "ωB97M-V": 0.11}, {"member": "I", "note": "[Ba with 1 I] + HI → [Ba with 2 I] + HF.", "r²SCAN+rVV10": -0.18, "HSE06-D3(BJ)": -0.46, "rev-vdW-DF2": -0.06, "RPBE": 0.09, "ωB97M-V": -0.24}, {"member": "Me₂amd", "note": "[Ba with 1 Me₂amd] + H(Me₂amd) → [Ba with 2 Me₂amd] + HF. Me₂amd is N,N'-dimethylacetamidinate.", "r²SCAN+rVV10": 1.17, "HSE06-D3(BJ)": 1.03, "rev-vdW-DF2": 1.21, "RPBE": 2.05, "ωB97M-V": 1.13}, {"member": "NMe₂", "note": "[Ba with 1 NMe₂] + HNMe₂ → [Ba with 2 NMe₂] + HF. With 1 NMe₂, a ligand is mainly bonded to a neighbouring Ba atom. NMe₂ is dimethylamide.", "r²SCAN+rVV10": 2.14, "HSE06-D3(BJ)": 2.08, "rev-vdW-DF2": 2.15, "RPBE": 2.75, "ωB97M-V": 2.14}, {"member": "OCH₃", "note": "[Ba with 1 OCH₃] + CH₃OH → [Ba with 2 OCH₃] + HF.", "r²SCAN+rVV10": 0.88, "HSE06-D3(BJ)": 0.81, "rev-vdW-DF2": 0.85, "RPBE": 1.09, "ωB97M-V": 0.88}, {"member": "acac", "note": "[Ba with 1 acac] + Hacac → [Ba with 2 acac] + HF. acac is acetylacetonate.", "r²SCAN+rVV10": 0.14, "HSE06-D3(BJ)": 0.09, "rev-vdW-DF2": 0.26, "RPBE": 1.13, "ωB97M-V": 0.02}], "agreement": {"margin": 0.03, "all methods but RPBE": {"on_each_member's_sign": {"agree": 9, "disagree": 0, "too_close_to_tell": 1}, "on_each_pair's_order": {"agree": 43, "disagree": 2}}, "all methods": {"on_each_member's_sign": {"agree": 8, "disagree": 1, "too_close_to_tell": 1}, "on_each_pair's_order": {"agree": 41, "disagree": 4}}, "HSE06-D3(BJ) against r²SCAN+rVV10": {"on_each_member's_sign": {"agree": 10, "disagree": 0}, "on_each_pair's_order": {"agree": 43, "disagree": 0, "too_close_to_tell": 2}, "mean_difference": -0.134, "mean_absolute_difference_as_percent_of_the_mean_size": 9.7, "mean_absolute_difference_in_changes_between_members_as_percent_of_their_mean_size": 5.4}, "rev-vdW-DF2 against r²SCAN+rVV10": {"on_each_member's_sign": {"agree": 10, "disagree": 0}, "on_each_pair's_order": {"agree": 43, "disagree": 0, "too_close_to_tell": 2}, "mean_difference": 0.02, "mean_absolute_difference_as_percent_of_the_mean_size": 4.2, "mean_absolute_difference_in_changes_between_members_as_percent_of_their_mean_size": 5.0}, "ωB97M-V against r²SCAN+rVV10": {"on_each_member's_sign": {"agree": 9, "disagree": 0, "too_close_to_tell": 1}, "on_each_pair's_order": {"agree": 43, "disagree": 0, "too_close_to_tell": 2}, "mean_difference": -0.057, "mean_absolute_difference_as_percent_of_the_mean_size": 4.1, "mean_absolute_difference_in_changes_between_members_as_percent_of_their_mean_size": 3.1}, "RPBE against r²SCAN+rVV10": {"on_each_member's_sign": {"agree": 9, "disagree": 1}, "on_each_pair's_order": {"agree": 41, "disagree": 2, "too_close_to_tell": 2}, "mean_difference": 0.352, "mean_absolute_difference_as_percent_of_the_mean_size": 28.4, "mean_absolute_difference_in_changes_between_members_as_percent_of_their_mean_size": 26.4}}}, {"quantity": "the energy for the atom to leave with its ligands, in eV", "methods_and_checks": ["A model of a step in thermal atomic layer etching. Materials and reagents are varied systematically, so this pair needn't be a known or workable etch. Each value is the energy of its equation's right side less the left, so a large positive one is a very unfavourable step. What isn't in square brackets is a gas. Each gas is the one written molecule, though some would condense or form dimers, as those of Al and Ga do strongly. Plane-wave PAW DFT, with no zero-point terms. Learned potentials proposed the structures, r²SCAN+rVV10 converged them, and any other method is a single point on those. RPBE has no dispersion term, so can put a state that dispersion binds, as it does a large adsorbed molecule, far too high. This sort missed our check against the temperatures at which chlorosilanes and TiCl₄ begin to etch fluoride powders, which tests only an order. Over 17 cases, the energy of an atom's whole removal from one flat face in r²SCAN+rVV10 put 28 of 38 like pairs (74%) in the measured order, where the mark was 75% and chance gives 50%. Those cases rest on seven slabs, and no other ligand or sort of surface was tested. With two or more ligands on the atom, one search alone can miss a far lower form. "], "members": [{"member": "CH₃", "note": "[Ba with 2 CH₃] → [vacancy] + Ba(CH₃)₂. With 2 CH₃, a form with a ligand on a neighbouring atom may lie lower.", "r²SCAN+rVV10": 5.44, "HSE06-D3(BJ)": 5.38, "rev-vdW-DF2": 4.93, "RPBE": 3.47, "ωB97M-V": 5.73}, {"member": "Cl", "note": "[Ba with 2 Cl] → [vacancy] + BaCl₂.", "r²SCAN+rVV10": 5.98, "HSE06-D3(BJ)": 6.05, "rev-vdW-DF2": 5.54, "RPBE": 4.11, "ωB97M-V": 6.2}, {"member": "C₂H₅", "note": "[Ba with 2 C₂H₅] → [vacancy] + Ba(C₂H₅)₂. With 2 C₂H₅, a form with a ligand on a neighbouring atom may lie lower.", "r²SCAN+rVV10": 5.32, "HSE06-D3(BJ)": 5.34, "rev-vdW-DF2": 4.8, "RPBE": 3.14, "ωB97M-V": 5.67}, {"member": "H", "note": "[Ba with 2 H] → [vacancy] + BaH₂. With 2 H, a form with a ligand on a neighbouring atom may lie lower.", "r²SCAN+rVV10": 5.83, "HSE06-D3(BJ)": 5.81, "rev-vdW-DF2": 5.42, "RPBE": 4.32, "ωB97M-V": 6.06}, {"member": "HCOO", "note": "[Ba with 2 HCOO] → [vacancy] + Ba(HCOO)₂.", "r²SCAN+rVV10": 5.25, "HSE06-D3(BJ)": 5.17, "rev-vdW-DF2": 4.78, "RPBE": 3.21, "ωB97M-V": 5.38}, {"member": "I", "note": "[Ba with 2 I] → [vacancy] + BaI₂.", "r²SCAN+rVV10": 5.84, "HSE06-D3(BJ)": 6.07, "rev-vdW-DF2": 5.38, "RPBE": 3.81, "ωB97M-V": 6.07}, {"member": "Me₂amd", "note": "[Ba with 2 Me₂amd] → [vacancy] + Ba(Me₂amd)₂.", "r²SCAN+rVV10": 4.91, "HSE06-D3(BJ)": 4.97, "rev-vdW-DF2": 4.36, "RPBE": 1.88, "ωB97M-V": 5.09}, {"member": "NMe₂", "note": "[Ba with 2 NMe₂] → [vacancy] + Ba(NMe₂)₂.", "r²SCAN+rVV10": 5.04, "HSE06-D3(BJ)": 4.98, "rev-vdW-DF2": 4.46, "RPBE": 2.38, "ωB97M-V": 5.31}, {"member": "OCH₃", "note": "[Ba with 2 OCH₃] → [vacancy] + Ba(OCH₃)₂.", "r²SCAN+rVV10": 5.72, "HSE06-D3(BJ)": 5.7, "rev-vdW-DF2": 5.25, "RPBE": 3.73, "ωB97M-V": 5.91}, {"member": "acac", "note": "[Ba with 2 acac] → [vacancy] + Ba(acac)₂.", "r²SCAN+rVV10": 5.14, "HSE06-D3(BJ)": 5.02, "rev-vdW-DF2": 4.53, "RPBE": 1.93, "ωB97M-V": 5.31}], "agreement": {"margin": 0.03, "all methods but RPBE": {"on_each_member's_sign": {"agree": 10, "disagree": 0}, "on_each_pair's_order": {"agree": 40, "disagree": 1, "too_close_to_tell": 4}}, "all methods": {"on_each_member's_sign": {"agree": 10, "disagree": 0}, "on_each_pair's_order": {"agree": 39, "disagree": 4, "too_close_to_tell": 2}}, "HSE06-D3(BJ) against r²SCAN+rVV10": {"on_each_member's_sign": {"agree": 10, "disagree": 0}, "on_each_pair's_order": {"agree": 42, "disagree": 0, "too_close_to_tell": 3}, "mean_difference": 0.002, "mean_absolute_difference_as_percent_of_the_mean_size": 1.4, "mean_absolute_difference_in_changes_between_members_as_percent_of_their_mean_size": 24.9}, "rev-vdW-DF2 against r²SCAN+rVV10": {"on_each_member's_sign": {"agree": 10, "disagree": 0}, "on_each_pair's_order": {"agree": 43, "disagree": 0, "too_close_to_tell": 2}, "mean_difference": -0.502, "mean_absolute_difference_as_percent_of_the_mean_size": 9.2, "mean_absolute_difference_in_changes_between_members_as_percent_of_their_mean_size": 16.9}, "ωB97M-V against r²SCAN+rVV10": {"on_each_member's_sign": {"agree": 10, "disagree": 0}, "on_each_pair's_order": {"agree": 43, "disagree": 0, "too_close_to_tell": 2}, "mean_difference": 0.226, "mean_absolute_difference_as_percent_of_the_mean_size": 4.1, "mean_absolute_difference_in_changes_between_members_as_percent_of_their_mean_size": 16.8}, "RPBE against r²SCAN+rVV10": {"on_each_member's_sign": {"agree": 10, "disagree": 0}, "on_each_pair's_order": {"agree": 41, "disagree": 3, "too_close_to_tell": 1}, "mean_difference": -2.25, "mean_absolute_difference_as_percent_of_the_mean_size": 41.3, "mean_absolute_difference_in_changes_between_members_as_percent_of_their_mean_size": 135.8}}}, {"quantity": "the energy of the whole removal from this site, in eV", "methods_and_checks": ["A model of a step in thermal atomic layer etching. Materials and reagents are varied systematically, so this pair needn't be a known or workable etch. Each value is the energy of its equation's right side less the left, so a large positive one is a very unfavourable step. What isn't in square brackets is a gas. Each gas is the one written molecule, though some would condense or form dimers, as those of Al and Ga do strongly. Plane-wave PAW DFT, with no zero-point terms. Learned potentials proposed the structures, r²SCAN+rVV10 converged them, and any other method is a single point on those. RPBE has no dispersion term, so can put a state that dispersion binds, as it does a large adsorbed molecule, far too high. This sort missed our check against the temperatures at which chlorosilanes and TiCl₄ begin to etch fluoride powders, which tests only an order. Over 17 cases, the energy of an atom's whole removal from one flat face in r²SCAN+rVV10 put 28 of 38 like pairs (74%) in the measured order, where the mark was 75% and chance gives 50%. Those cases rest on seven slabs, and no other ligand or sort of surface was tested. With two or more ligands on the atom, one search alone can miss a far lower form. "], "members": [{"member": "CH₃", "note": "[surface] + 2 CH₄ → [vacancy] + Ba(CH₃)₂ + 2 HF.", "r²SCAN+rVV10": 11.81, "HSE06-D3(BJ)": 11.45, "rev-vdW-DF2": 11.19, "RPBE": 9.91, "ωB97M-V": 11.95}, {"member": "Cl", "note": "[surface] + 2 HCl → [vacancy] + BaCl₂ + 2 HF.", "r²SCAN+rVV10": 5.5, "HSE06-D3(BJ)": 5.26, "rev-vdW-DF2": 5.19, "RPBE": 3.95, "ωB97M-V": 5.64}, {"member": "C₂H₅", "note": "[surface] + 2 C₂H₆ → [vacancy] + Ba(C₂H₅)₂ + 2 HF.", "r²SCAN+rVV10": 11.82, "HSE06-D3(BJ)": 11.53, "rev-vdW-DF2": 11.22, "RPBE": 10.13, "ωB97M-V": 12.03}, {"member": "H", "note": "[surface] + 2 H₂ → [vacancy] + BaH₂ + 2 HF.", "r²SCAN+rVV10": 10.86, "HSE06-D3(BJ)": 10.4, "rev-vdW-DF2": 10.33, "RPBE": 8.95, "ωB97M-V": 10.84}, {"member": "HCOO", "note": "[surface] + 2 HCOOH → [vacancy] + Ba(HCOO)₂ + 2 HF.", "r²SCAN+rVV10": 5.59, "HSE06-D3(BJ)": 5.43, "rev-vdW-DF2": 5.23, "RPBE": 4.17, "ωB97M-V": 5.67}, {"member": "I", "note": "[surface] + 2 HI → [vacancy] + BaI₂ + 2 HF.", "r²SCAN+rVV10": 5.28, "HSE06-D3(BJ)": 4.96, "rev-vdW-DF2": 5.08, "RPBE": 3.79, "ωB97M-V": 5.41}, {"member": "Me₂amd", "note": "[surface] + 2 H(Me₂amd) → [vacancy] + Ba(Me₂amd)₂ + 2 HF.", "r²SCAN+rVV10": 7.39, "HSE06-D3(BJ)": 7.14, "rev-vdW-DF2": 6.94, "RPBE": 5.96, "ωB97M-V": 7.52}, {"member": "NMe₂", "note": "[surface] + 2 HNMe₂ → [vacancy] + Ba(NMe₂)₂ + 2 HF.", "r²SCAN+rVV10": 9.4, "HSE06-D3(BJ)": 9.15, "rev-vdW-DF2": 8.81, "RPBE": 7.72, "ωB97M-V": 9.66}, {"member": "OCH₃", "note": "[surface] + 2 CH₃OH → [vacancy] + Ba(OCH₃)₂ + 2 HF.", "r²SCAN+rVV10": 7.51, "HSE06-D3(BJ)": 7.31, "rev-vdW-DF2": 6.96, "RPBE": 5.84, "ωB97M-V": 7.7}, {"member": "acac", "note": "[surface] + 2 Hacac → [vacancy] + Ba(acac)₂ + 2 HF.", "r²SCAN+rVV10": 5.53, "HSE06-D3(BJ)": 5.3, "rev-vdW-DF2": 5.18, "RPBE": 4.09, "ωB97M-V": 5.5}], "agreement": {"margin": 0.03, "all methods but RPBE": {"on_each_member's_sign": {"agree": 10, "disagree": 0}, "on_each_pair's_order": {"agree": 41, "disagree": 1, "too_close_to_tell": 3}}, "all methods": {"on_each_member's_sign": {"agree": 10, "disagree": 0}, "on_each_pair's_order": {"agree": 41, "disagree": 2, "too_close_to_tell": 2}}, "HSE06-D3(BJ) against r²SCAN+rVV10": {"on_each_member's_sign": {"agree": 10, "disagree": 0}, "on_each_pair's_order": {"agree": 43, "disagree": 0, "too_close_to_tell": 2}, "mean_difference": -0.276, "mean_absolute_difference_as_percent_of_the_mean_size": 3.4, "mean_absolute_difference_in_changes_between_members_as_percent_of_their_mean_size": 3.1}, "rev-vdW-DF2 against r²SCAN+rVV10": {"on_each_member's_sign": {"agree": 10, "disagree": 0}, "on_each_pair's_order": {"agree": 42, "disagree": 0, "too_close_to_tell": 3}, "mean_difference": -0.456, "mean_absolute_difference_as_percent_of_the_mean_size": 5.7, "mean_absolute_difference_in_changes_between_members_as_percent_of_their_mean_size": 5.4}, "ωB97M-V against r²SCAN+rVV10": {"on_each_member's_sign": {"agree": 10, "disagree": 0}, "on_each_pair's_order": {"agree": 42, "disagree": 0, "too_close_to_tell": 3}, "mean_difference": 0.123, "mean_absolute_difference_as_percent_of_the_mean_size": 1.6, "mean_absolute_difference_in_changes_between_members_as_percent_of_their_mean_size": 3.4}, "RPBE against r²SCAN+rVV10": {"on_each_member's_sign": {"agree": 10, "disagree": 0}, "on_each_pair's_order": {"agree": 42, "disagree": 1, "too_close_to_tell": 2}, "mean_difference": -1.62, "mean_absolute_difference_as_percent_of_the_mean_size": 20.1, "mean_absolute_difference_in_changes_between_members_as_percent_of_their_mean_size": 6.8}}}, {"quantity": "the energy of the whole removal from the bulk crystal, in eV", "methods_and_checks": ["A model of a step in thermal atomic layer etching. Materials and reagents are varied systematically, so this pair needn't be a known or workable etch. Each value is the energy of its equation's right side less the left, so a large positive one is a very unfavourable step. What isn't in square brackets is a gas. Each gas is the one written molecule, though some would condense or form dimers, as those of Al and Ga do strongly. Plane-wave PAW DFT, with no zero-point terms. Learned potentials proposed the structures, r²SCAN+rVV10 converged them, and any other method is a single point on those. RPBE has no dispersion term, so can put a state that dispersion binds, as it does a large adsorbed molecule, far too high. This sort missed our check against the temperatures at which chlorosilanes and TiCl₄ begin to etch fluoride powders, which tests only an order. Over 17 cases, the energy of an atom's whole removal from one flat face in r²SCAN+rVV10 put 28 of 38 like pairs (74%) in the measured order, where the mark was 75% and chance gives 50%. Those cases rest on seven slabs, and no other ligand or sort of surface was tested. With two or more ligands on the atom, one search alone can miss a far lower form. "], "members": [{"member": "CH₃", "note": "[Ba's share of the crystal] + 2 CH₄ → Ba(CH₃)₂ + 2 HF.", "r²SCAN+rVV10": 9.86, "HSE06-D3(BJ)": 9.6, "rev-vdW-DF2": 9.38, "RPBE": 8.4, "ωB97M-V": 9.9}, {"member": "Cl", "note": "[Ba's share of the crystal] + 2 HCl → BaCl₂ + 2 HF.", "r²SCAN+rVV10": 3.56, "HSE06-D3(BJ)": 3.41, "rev-vdW-DF2": 3.38, "RPBE": 2.44, "ωB97M-V": 3.6}, {"member": "C₂H₅", "note": "[Ba's share of the crystal] + 2 C₂H₆ → Ba(C₂H₅)₂ + 2 HF.", "r²SCAN+rVV10": 9.87, "HSE06-D3(BJ)": 9.69, "rev-vdW-DF2": 9.41, "RPBE": 8.62, "ωB97M-V": 9.99}, {"member": "H", "note": "[Ba's share of the crystal] + 2 H₂ → BaH₂ + 2 HF.", "r²SCAN+rVV10": 8.91, "HSE06-D3(BJ)": 8.55, "rev-vdW-DF2": 8.52, "RPBE": 7.44, "ωB97M-V": 8.8}, {"member": "HCOO", "note": "[Ba's share of the crystal] + 2 HCOOH → Ba(HCOO)₂ + 2 HF.", "r²SCAN+rVV10": 3.64, "HSE06-D3(BJ)": 3.58, "rev-vdW-DF2": 3.42, "RPBE": 2.66, "ωB97M-V": 3.63}, {"member": "I", "note": "[Ba's share of the crystal] + 2 HI → BaI₂ + 2 HF.", "r²SCAN+rVV10": 3.33, "HSE06-D3(BJ)": 3.11, "rev-vdW-DF2": 3.27, "RPBE": 2.28, "ωB97M-V": 3.36}, {"member": "Me₂amd", "note": "[Ba's share of the crystal] + 2 H(Me₂amd) → Ba(Me₂amd)₂ + 2 HF.", "r²SCAN+rVV10": 5.45, "HSE06-D3(BJ)": 5.29, "rev-vdW-DF2": 5.12, "RPBE": 4.44, "ωB97M-V": 5.47}, {"member": "NMe₂", "note": "[Ba's share of the crystal] + 2 HNMe₂ → Ba(NMe₂)₂ + 2 HF.", "r²SCAN+rVV10": 7.45, "HSE06-D3(BJ)": 7.3, "rev-vdW-DF2": 6.99, "RPBE": 6.21, "ωB97M-V": 7.62}, {"member": "OCH₃", "note": "[Ba's share of the crystal] + 2 CH₃OH → Ba(OCH₃)₂ + 2 HF.", "r²SCAN+rVV10": 5.56, "HSE06-D3(BJ)": 5.47, "rev-vdW-DF2": 5.15, "RPBE": 4.33, "ωB97M-V": 5.65}, {"member": "acac", "note": "[Ba's share of the crystal] + 2 Hacac → Ba(acac)₂ + 2 HF.", "r²SCAN+rVV10": 3.59, "HSE06-D3(BJ)": 3.45, "rev-vdW-DF2": 3.37, "RPBE": 2.58, "ωB97M-V": 3.45}], "agreement": {"margin": 0.03, "all methods but RPBE": {"on_each_member's_sign": {"agree": 10, "disagree": 0}, "on_each_pair's_order": {"agree": 41, "disagree": 1, "too_close_to_tell": 3}}, "all methods": {"on_each_member's_sign": {"agree": 10, "disagree": 0}, "on_each_pair's_order": {"agree": 41, "disagree": 2, "too_close_to_tell": 2}}, "HSE06-D3(BJ) against r²SCAN+rVV10": {"on_each_member's_sign": {"agree": 10, "disagree": 0}, "on_each_pair's_order": {"agree": 43, "disagree": 0, "too_close_to_tell": 2}, "mean_difference": -0.177, "mean_absolute_difference_as_percent_of_the_mean_size": 2.9, "mean_absolute_difference_in_changes_between_members_as_percent_of_their_mean_size": 3.1}, "rev-vdW-DF2 against r²SCAN+rVV10": {"on_each_member's_sign": {"agree": 10, "disagree": 0}, "on_each_pair's_order": {"agree": 42, "disagree": 0, "too_close_to_tell": 3}, "mean_difference": -0.321, "mean_absolute_difference_as_percent_of_the_mean_size": 5.2, "mean_absolute_difference_in_changes_between_members_as_percent_of_their_mean_size": 5.4}, "ωB97M-V against r²SCAN+rVV10": {"on_each_member's_sign": {"agree": 10, "disagree": 0}, "on_each_pair's_order": {"agree": 42, "disagree": 0, "too_close_to_tell": 3}, "mean_difference": 0.025, "mean_absolute_difference_as_percent_of_the_mean_size": 1.3, "mean_absolute_difference_in_changes_between_members_as_percent_of_their_mean_size": 3.5}, "RPBE against r²SCAN+rVV10": {"on_each_member's_sign": {"agree": 10, "disagree": 0}, "on_each_pair's_order": {"agree": 42, "disagree": 1, "too_close_to_tell": 2}, "mean_difference": -1.18, "mean_absolute_difference_as_percent_of_the_mean_size": 19.3, "mean_absolute_difference_in_changes_between_members_as_percent_of_their_mean_size": 6.7}}}]}